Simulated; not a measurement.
{"formula": "LaCo5", "space_group": "Cmmm", "property": "relaxed structure and formation energy", "method": {"name": "r²SCAN", "program": "dft", "known_error": "On magnetic metals in our tests, it missed measured formation enthalpies by 0.08 eV per atom and volumes by 2% on average. Its competing phases and elements may have used any of our builds. Put on one zero, their energies agreed within 0.13 meV per atom in nine of ten, but about one magnetic run in fifty ended in another state."}, "notes": ["A learned potential took the relaxation's first steps, and DFT finished it. No distortion of lower symmetry was looked for, except any that an order of spins or orbitals brings, so the crystal may be unstable against one.", "The hull is built from a list of measured and predicted phases of these elements, in the same method. Most of those were relaxed by a learned potential and then loosely by DFT, which in a few left the potential's cell as it was.", "In our tests the cohesive energies of 22 transition metals missed by 0.4 eV per atom on average, and a compound carries its elements' errors in proportion.", "The states at the Fermi level are averaged over about 0.1 eV.", "A label such as Co1 counts that element's sites, in the structure's order.", "The formation energy is relative to double hcp La and ferromagnetic fcc Co (lower in r²SCAN than its usual form).", "r²SCAN puts the magnetic metals Cr, Fe and Co too low in energy beside many of their compounds, so one that has been made can seem unstable, most of all where that element is among its competing phases. In our tests, the formation energies of CoSb, Co₂P, Zr₂Co, HfCo₂, FeGe, FeSi and Cr₃Si lay about 0.1 to 0.2 eV per atom above measured ones, but those of Pt's alloys with Cr or Fe (CrPt₃, FePt, FePt₃ and Fe₃Pt) lay about as far below.", "r²SCAN can give a metal moments that are too large, or that the real one lacks, and can choose the wrong order."], "structure": {"cell": {"a": 4.97, "b": 9.278, "c": 3.849}, "sites": [["La", "2a", 0, 0, 0], ["Co", "2c", 0.5, 0, 0.5], ["Co", "4f", 0.25, 0.25, 0.5], ["Co", "4i", 0, 0.3307, 0]], "relaxed_in": "r²SCAN", "before_relaxation": {"source": "a calculated one from the Open Quantum Materials Database", "space_group": "Cccm", "cell": {"a": 5.045, "b": 8.655, "c": 7.851}, "sites": [["La", "4c", 0, 0, 0], ["Co", "4b", 0, 0.5, 0.25], ["Co", "8k", 0.25, 0.25, 0.2395], ["Co", "8l", 0.0328, 0.662, 0]]}}, "values": {"formation_energy_eV_per_atom": 0.042, "energy_above_hull_meV_per_atom": 66, "cohesive_energy_eV_per_atom": 4.55, "band_gap_eV": 0.0, "states_at_fermi_level_per_eV_per_atom": 0.7, "unenhanced_sommerfeld_coefficient_mJ_per_K2_per_mol_of_atoms": 1.65, "density_g_per_cm3": 8.11, "volume_Å3_per_atom": 14.79, "magnetic_order": "ferromagnetic", "kind_of_order_is_decided_in_this_method": true, "net_moment_μB_per_formula_unit": 7.88, "dimensions_of_bonding": 3, "is_polar": false, "nearest_neighbours_Å": {"Co–Co": 2.41, "La–Co": 2.94}, "neighbours": {"La": "18 Co at 2.94 to 3.26 Å and 2 La at 3.85 Å", "Co1": "8 Co (4 at 2.48 and 4 at 2.63 Å) and 4 La at 3.14 Å [distorted icosahedron]", "Co2": "8 Co (4 at 2.41, 2 at 2.48 and 2 at 2.63 Å) and 4 La at 3.26 Å [icosahedron]", "Co3": "8 Co (4 at 2.41, 2 at 2.48 and 2 at 2.90 Å) and 3 La (2 at 2.94 and 1 at 3.07 Å)"}, "lowest_mixture_of_other_formulas": [{"formula": "LaCo3", "space_group": "R-3m", "share_of_atoms": 0.533, "formation_energy_eV_per_atom": -0.036, "structure_is_from": "Alexandria"}, {"formula": "LaCo13", "space_group": "Fm-3c", "share_of_atoms": 0.467, "formation_energy_eV_per_atom": -0.012, "structure_is_from": "the Materials Project"}], "energy_above_that_mixture_meV_per_atom": 66}, "measured": ["Measured at an unlisted temperature, in space group P6/mmm: a = 5.109 Å and c = 3.970 Å (Kuijpers, Journal of the Less-Common Metals 27, 27, 1972; COD 1524765). The relaxed volume is 1.1% smaller. The relaxed crystal is less symmetric than the measured one: its cell's shape differs by strains of up to 5.1%, and its atoms are displaced by up to 0.02 Å.", "The measured net moment is 8.46 μB per formula unit, at 4.2 K, by magnetisation measurements, for the crystal whose published structure has space group P6/mmm (quoted by Moze et al., Physical Review B, 1996).", "The measured Curie temperature is 840 K, for the crystal whose published structure has space group P6/mmm (quoted by Shen et al., Journal of Applied Physics, 2011).", "The measured bulk modulus is 104 GPa, fitted across a slight collapse near 10 GPa, at room temperature, by x-ray diffraction under pressure, on a powder, for the crystal whose published structure has space group P6/mmm (Stillwell et al., arXiv:1511.03192, 2015).", "The measured slope of the bulk modulus with pressure is 4.3, fitted across a slight collapse near 10 GPa, at room temperature, by x-ray diffraction under pressure, on a powder, for the crystal whose published structure has space group P6/mmm (Stillwell et al., arXiv:1511.03192, 2015).", "A measured moment includes the orbital part, which a calculation without spin–orbit coupling leaves out.", "Measured on LaCo5 (P6/mmm): density 8.03 g/cm³ (X-ray density).", "Measured on LaCo5 (CaCu5 type, P6/mmm): density 8 g/cm³.", "Measured on LaCo5 (P6/mmm): density 8.03 g/cm³ (approximate).", "Measured on LaCo5 (P6/mmm): saturation moment per atom 1.21 μB.", "Measured on LaCo5 (CaCu5 type, P6/mmm): saturation moment per atom 1.18 μB.", "Measured on LaCo5 (P6/mmm): volume 14.96 Å³/atom (diffraction)."], "notes_on_the_results": {"notes": ["The crystal's relaxation began in space group Cccm with 12 atoms in the primitive cell, and ended within 0.03 Å of the higher symmetry of space group Cmmm.", "Another structure of this formula, one from the Materials Project in space group Imma, lies 1 meV per atom below the crystal, which counts as a tie, and has nearly the same volume.", "The bands are those of the cell of 12 atoms that gives the energy. It is made of copies or near copies of a smaller one, of 6 atoms, but a fresh run in that ended 1.5 meV per atom higher, with no gap on its own k-mesh. Such a difference can come from another state of the electrons, from a slight distortion that is lost, or from the k-mesh.", "A further start on the same structure and k-points, with the DFT code's light search for a lower state, ended at the same energy, as far as two builds can be compared. That search tries few states, and is no full test of this one's stability, so there may be a lower one, with other bands."]}, "run_times": {"relaxation_and_ground_state": ["The learned potential PET-OMat, first guess at the structure, which DFT may not use (12 atoms): 12 s on 4 vCPUs (AMD EPYC).", "r²SCAN single point, 4 runs: from 9 s (12 atoms, 75 k-points, spin-polarised) to 42 s (24 atoms, 45 k-points, spin-polarised) on 4 vCPUs (AMD EPYC), summing to 79 s.", "r²SCAN single point, 26 runs (spin-polarised, light settings): from 10 s (12 atoms, 320 k-points) to 73 s (24 atoms, 160 k-points) on 16 vCPUs, summing to 13 min.", "r²SCAN relaxation, 12 runs (spin-polarised): from 27 s (12 atoms, 240 k-points, 5 steps) to 7.3 min (24 atoms, 240 k-points, 3 steps) on 16 vCPUs, summing to 21 min.", "r²SCAN single point with band energies (12 atoms, 480 k-points, bands at 233 k-points, spin-polarised): 45 s on 16 vCPUs (Intel Xeon).", "r²SCAN single point with a light search for a lower state (12 atoms, 480 k-points, spin-polarised): 18 min on 16 vCPUs (Intel Xeon).", "Together these used 14 vCPU-hours."]}}